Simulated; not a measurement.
{"material": "amorphous SiO₂/largely crystalline HfO₂ with an oxide layer of 50% Ba and 50% Rb", "family": "dipole layers between amorphous silica and largely crystalline hafnia", "design": {"dopant": "Ba", "codopant": "Rb", "share": 50}, "added_cations_1e14_per_cm2": {"Ba": 3.63, "Rb": 3.63}, "method": "Learned potentials made this structure. NEP89 quenched the two films, and PET-MAD relaxed them, and then, with every mass set to 25 u, melted the middle of the stack at 5000 K, held it at 3200 K for 4.5 ps, cooled it to 1400 K in 9 ps and then to 100 K, and relaxed it. r²SCAN at 500 eV (PAW, Γ point, dipole correction) then relaxed it for up to 12 steps, towards 0.12 eV/Å. Atoms tagged 0 stayed where the potentials put them, and those tagged 2 moved as one body. The undoped stacks' and crystalline oxides' values were calculated beforehand in the DFT code, with the same PAW files. A threshold shift is the vacuum step of a blank, which is the same stack with a layer of HfO₂, less this stack's.", "check_against_measurements": "This method missed its check: for six elements, differences between mean shifts were 0.32 V off, where 0.25 was allowed and predicting no change gives 0.44. That supports a large change's direction, and not its size. The other quantities are unchecked. No measured shift was compared for Ba. No measured shift was compared for Rb.", "limits": "There is no silicon channel, gate metal or fixed charge, and the layer was put at the interface by hand. The potentials have no explicit long-range electrostatics. PET-MAD's energies favour large dipoles more than r²SCAN's do, so it probably exaggerates differences between layers. The slab's free faces can set its gap. The melt's height is fixed by an assumed volume for each oxide, which the added thickness mostly repeats.", "note": "This is one small glass. Its step scatters from glass to glass by 0.6 to 1.2 V, depending on the layer, so only the mean of many is a prediction. A state's shares are as the DFT code divides it among the atoms, and another division would give other shares.", "zero_of_the_shifts": "The blank only adds HfO₂ to HfO₂, which should shift nothing, yet its vacuum step lies 0.26 ± 0.05 V from that of the stack with no layer, for an unknown cause. So the zero of these shifts is unsure by about that much, and those from the blank were mostly more negative than the measured ones.", "threshold_shift_of_all_cells_V": {"mean": -1.64, "standard_error": 0.106, "cells": 126, "mean_from_the_stack_with_no_layer": -1.378}, "r2SCAN": {"vacuum_step_hafnia_less_silica_eV": -1.07, "slab_gap_eV": 2.854, "highest_filled_state_shares": {"Si": 0.0, "O": 0.96, "Hf": 0.02, "Rb": 0.01, "Ba": 0.0}, "lowest_empty_state_shares": {"Si": 0.05, "O": 0.47, "Hf": 0.02, "Rb": 0.18, "Ba": 0.28}, "threshold_shift_V": -0.771, "largest_force_left_eV_per_angstrom": 0.717, "dopants": {"Ba": {"effective_coordination_number": 4.95, "oxygen_bond_angstrom": 2.64, "share_of_its_oxygens_on_Si": 0.5, "share_of_its_oxygens_on_Hf": 0.67}, "Rb": {"effective_coordination_number": 5.5, "oxygen_bond_angstrom": 2.895, "share_of_its_oxygens_on_Si": 0.68, "share_of_its_oxygens_on_Hf": 0.45}}, "Si_O_Si_bridges": 45, "oxygens_on_one_Si": 7, "O_O_bonds": 0}, "structure_from_the_learned_potentials": {"cell_angstrom": [10.5, 10.5, 30.0], "elements": "Si O O O O Si Si O O O Si O Si O O Si Si O Si Si O O O O O O O Si O O Si O O O O O O O Si O Si Si O O Si O Si O O O O Si O O O O Si O O O Si O O Si O O Si O O Si Si Si O O O O Hf O O Hf Hf O O O O O Hf O O O O O Hf O O O Hf O O O O O O Hf O O Hf Hf Hf O O O O O Hf O O Hf Hf Hf O O Hf O O Hf O O O O Hf Hf O O Hf O Hf O Hf Hf O Hf Hf O O O Rb Ba Rb Rb O O O Ba O Ba Ba Rb", "tags": "11111010010010001101010101001101001111001001101010010010000111100101101111211121121112111212112221221111212212122111111222222121212211222212222211111111111111", "positions_angstrom": [[5.195, 5.436, 16.375], [7.293, 8.077, 13.144], [3.005, 8.41, 11.243], [9.688, 0.975, 10.57], [9.829, 6.398, 11.167], [1.683, 9.349, 6.093], [9.072, 7.157, 9.848], [3.358, 4.165, 8.689], [4.925, 0.256, 5.851], [9.233, 8.856, 10.282], [9.61, 0.079, 6.278], [5.833, 0.377, 8.318], [3.548, 1.93, 11.704], [0.012, 7.313, 8.97], [5.95, 8.423, 5.522], [5.747, 9.278, 8.588], [8.447, 1.962, 10.15], [2.726, 2.898, 12.635], [7.364, 8.308, 6.366], [6.65, 1.635, 12.394], [2.105, 6.207, 7.937], [9.955, 4.376, 12.597], [8.967, 1.576, 6.1], [7.604, 2.869, 13.008], [4.511, 8.769, 7.642], [5.311, 8.842, 10.07], [7.072, 8.589, 7.949], [4.584, 9.181, 6.048], [8.495, 3.509, 10.683], [3.122, 0.353, 11.959], [1.116, 0.447, 8.398], [5.108, 2.123, 12.294], [8.209, 4.13, 6.79], [3.106, 8.949, 5.37], [8.918, 10.094, 12.662], [1.442, 5.991, 12.972], [7.163, 1.284, 10.906], [6.603, 0.314, 13.374], [8.014, 2.541, 7.022], [8.266, 6.064, 8.69], [9.754, 9.962, 11.281], [0.682, 6.831, 7.565], [0.907, 7.991, 6.487], [0.73, 9.629, 11.98], [7.738, 9.602, 13.628], [1.533, 2.036, 8.383], [8.396, 4.112, 12.175], [8.243, 2.182, 8.594], [1.587, 5.137, 10.471], [2.145, 10.183, 7.405], [6.48, 2.259, 6.614], [2.141, 9.791, 11.213], [10.131, 0.107, 7.835], [10.202, 5.732, 6.909], [5.051, 6.377, 15.094], [7.892, 6.78, 6.196], [8.597, 5.654, 7.14], [3.987, 2.076, 7.423], [8.492, 9.428, 5.958], [7.522, 7.212, 10.591], [0.533, 5.486, 11.758], [3.883, 6.405, 9.882], [7.421, 5.419, 12.524], [5.31, 1.259, 7.055], [0.48, 10.253, 5.399], [3.565, 2.073, 10.094], [3.064, 2.584, 8.622], [1.627, 10.313, 9.792], [5.286, 7.028, 11.911], [2.675, 5.5, 9.256], [4.366, 7.699, 10.714], [6.951, 6.947, 12.018], [3.433, 2.219, 20.628], [5.391, 4.135, 18.971], [1.919, 9.284, 22.816], [8.954, 4.47, 19.014], [7.12, 0.48, 19.153], [8.71, 6.99, 18.761], [8.917, 9.284, 22.814], [3.75, 0.5, 19.139], [1.833, 8.632, 20.47], [3.669, 8.958, 24.629], [5.516, 1.663, 19.553], [5.416, 6.88, 19.167], [0.168, 4.82, 21.029], [1.914, 1.312, 22.614], [0.083, 5.953, 18.939], [0.098, 7.478, 20.408], [3.679, 10.013, 20.992], [5.418, 4.033, 22.815], [7.128, 4.432, 20.962], [8.919, 4.036, 22.818], [5.43, 8.402, 20.7], [7.107, 1.675, 17.437], [3.668, 1.266, 24.569], [0.167, 6.518, 24.579], [3.67, 10.397, 23.098], [8.298, 1.794, 19.932], [7.168, 6.516, 24.574], [1.919, 4.036, 22.813], [0.133, 9.903, 20.923], [7.152, 9.929, 21.014], [3.15, 2.22, 18.04], [5.195, 3.25, 20.758], [0.171, 3.706, 24.628], [5.442, 9.564, 19.064], [5.418, 7.812, 24.205], [0.167, 10.399, 23.099], [5.25, 2.432, 17.522], [7.167, 3.707, 24.63], [0.327, 2.365, 20.3], [0.167, 8.96, 24.628], [8.916, 1.313, 22.618], [1.884, 4.594, 19.061], [3.565, 6.008, 19.323], [3.733, 4.756, 21.002], [3.584, 7.521, 20.754], [9.085, 3.398, 20.693], [8.874, 8.508, 20.456], [8.917, 7.813, 24.205], [8.919, 6.564, 22.62], [3.669, 6.516, 24.577], [5.417, 2.561, 24.204], [5.416, 1.312, 22.618], [0.168, 1.266, 24.571], [1.875, 3.451, 20.702], [7.166, 8.958, 24.629], [2.119, 9.838, 18.834], [5.416, 6.56, 22.621], [8.553, 9.596, 18.748], [8.918, 2.561, 24.204], [1.917, 7.814, 24.208], [1.956, 7.155, 18.9], [7.217, 7.341, 20.732], [0.168, 5.151, 23.105], [5.419, 9.283, 22.812], [3.669, 5.15, 23.103], [7.169, 1.265, 24.575], [7.158, 5.75, 19.248], [7.169, 5.148, 23.103], [1.917, 6.564, 22.624], [1.918, 2.561, 24.2], [7.169, 10.399, 23.101], [3.668, 3.707, 24.628], [8.11, 9.455, 15.153], [0.319, 5.759, 16.993], [4.01, 0.57, 14.574], [3.84, 5.115, 13.066], [2.465, 8.004, 16.454], [8.262, 3.727, 15.893], [6.646, 5.669, 17.136], [5.031, 3.802, 16.0], [3.84, 5.748, 17.278], [0.009, 0.706, 18.58], [4.681, 0.524, 17.17], [6.736, 8.386, 16.905], [2.047, 4.016, 16.568], [9.82, 7.029, 14.47]]}, "structure_after_r2SCAN": {"cell_angstrom": [10.5, 10.5, 30.0], "elements": "Si O O O O Si Si O O O Si O Si O O Si Si O Si Si O O O O O O O Si O O Si O O O O O O O Si O Si Si O O Si O Si O O O O Si O O O O Si O O O Si O O Si O O Si O O Si Si Si O O O O Hf O O Hf Hf O O O O O Hf O O O O O Hf O O O Hf O O O O O O Hf O O Hf Hf Hf O O O O O Hf O O Hf Hf Hf O O Hf O O Hf O O O O Hf Hf O O Hf O Hf O Hf Hf O Hf Hf O O O Rb Ba Rb Rb O O O Ba O Ba Ba Rb", "tags": "11111010010010001101010101001101001111001001101010010010000111100101101111211121121112111212112221221111212212122111111222222121212211222212222211111111111111", "positions_angstrom": [[3.822, 5.396, 16.114], [7.161, 8.099, 13.185], [2.97, 8.404, 11.244], [9.593, 0.985, 10.615], [9.779, 6.349, 11.134], [1.683, 9.349, 6.093], [9.057, 7.152, 9.831], [3.358, 4.165, 8.689], [4.925, 0.256, 5.851], [9.21, 8.853, 10.253], [9.61, 0.079, 6.278], [5.833, 0.377, 8.318], [3.449, 1.902, 11.63], [0.012, 7.313, 8.97], [5.95, 8.423, 5.522], [5.747, 9.278, 8.588], [8.373, 1.984, 10.159], [2.463, 2.908, 12.292], [7.364, 8.308, 6.366], [6.516, 1.684, 12.358], [2.105, 6.207, 7.937], [9.89, 4.333, 12.589], [8.967, 1.576, 6.1], [7.48, 2.898, 12.996], [4.511, 8.769, 7.642], [5.294, 8.841, 10.069], [7.072, 8.589, 7.949], [4.584, 9.181, 6.048], [8.405, 3.533, 10.689], [3.084, 0.326, 11.968], [1.116, 0.447, 8.398], [4.971, 2.169, 12.316], [8.209, 4.13, 6.79], [3.106, 8.949, 5.37], [8.88, 10.01, 12.66], [1.348, 5.954, 12.93], [7.05, 1.342, 10.875], [6.545, 0.334, 13.282], [8.014, 2.541, 7.022], [8.266, 6.064, 8.69], [9.708, 9.958, 11.268], [0.682, 6.831, 7.565], [0.907, 7.991, 6.487], [0.679, 9.602, 11.974], [7.655, 9.65, 13.617], [1.533, 2.036, 8.383], [8.321, 4.123, 12.19], [8.243, 2.182, 8.594], [1.556, 5.137, 10.432], [2.145, 10.183, 7.405], [6.48, 2.259, 6.614], [2.094, 9.78, 11.218], [10.131, 0.107, 7.835], [10.202, 5.732, 6.909], [4.108, 6.502, 14.981], [7.892, 6.78, 6.196], [8.597, 5.654, 7.14], [3.987, 2.076, 7.423], [8.492, 9.428, 5.958], [7.506, 7.235, 10.607], [0.483, 5.426, 11.708], [3.872, 6.418, 9.872], [7.379, 5.456, 12.554], [5.31, 1.259, 7.055], [0.48, 10.253, 5.399], [3.633, 1.961, 10.018], [3.064, 2.584, 8.622], [1.576, 10.314, 9.802], [5.238, 7.02, 11.913], [2.675, 5.5, 9.256], [4.338, 7.708, 10.718], [6.893, 6.964, 12.013], [1.746, 1.959, 20.115], [3.661, 3.93, 18.508], [0.219, 8.977, 22.317], [7.293, 4.217, 18.6], [5.384, 0.134, 18.509], [7.108, 6.73, 18.531], [7.218, 8.977, 22.315], [2.053, 0.375, 18.662], [0.167, 8.453, 19.965], [1.97, 8.651, 24.129], [3.888, 1.462, 19.006], [3.76, 6.622, 18.823], [-1.495, 4.504, 20.537], [0.215, 1.005, 22.115], [-1.52, 5.732, 18.59], [-1.513, 7.241, 20.023], [1.99, 9.783, 20.494], [3.718, 3.726, 22.315], [5.437, 4.077, 20.506], [7.219, 3.729, 22.318], [3.734, 8.201, 20.2], [5.351, 1.309, 16.776], [1.968, 0.958, 24.069], [-1.533, 6.21, 24.08], [1.97, 10.09, 22.599], [6.638, 1.483, 19.244], [5.469, 6.209, 24.075], [0.22, 3.729, 22.314], [-1.584, 9.67, 20.439], [5.456, 9.714, 20.472], [1.527, 2.221, 17.5], [3.508, 2.997, 20.251], [-1.529, 3.399, 24.128], [3.672, 9.35, 18.54], [3.718, 7.505, 23.705], [-1.532, 10.092, 22.6], [3.548, 2.288, 17.012], [5.467, 3.399, 24.13], [-1.31, 2.105, 19.606], [-1.532, 8.653, 24.128], [7.216, 1.005, 22.118], [0.216, 4.423, 18.537], [1.899, 5.805, 18.869], [2.018, 4.494, 20.507], [1.875, 7.293, 20.297], [7.423, 2.994, 20.15], [7.221, 8.311, 20.028], [7.218, 7.505, 23.706], [7.22, 6.256, 22.121], [1.97, 6.209, 24.077], [3.718, 2.254, 23.705], [3.716, 1.004, 22.119], [-1.532, 0.959, 24.072], [0.187, 3.209, 20.153], [5.467, 8.65, 24.13], [0.428, 9.714, 18.359], [3.716, 6.252, 22.122], [6.874, 9.263, 18.202], [7.219, 2.254, 23.704], [0.218, 7.506, 23.709], [0.298, 6.98, 18.375], [5.537, 7.16, 20.377], [-1.531, 4.844, 22.606], [3.72, 8.976, 22.313], [1.969, 4.843, 22.604], [5.469, 0.958, 24.076], [5.516, 5.533, 18.991], [5.469, 4.841, 22.603], [0.217, 6.256, 22.124], [0.219, 2.254, 23.701], [5.47, 10.092, 22.602], [1.968, 3.4, 24.129], [7.977, 9.55, 15.154], [-1.573, 5.706, 16.557], [4.183, -0.329, 14.477], [3.674, 4.993, 12.912], [1.951, 8.39, 16.325], [6.945, 3.492, 15.947], [5.221, 5.4, 16.972], [3.631, 3.824, 15.558], [2.34, 5.68, 16.792], [-1.712, 0.401, 17.802], [2.863, 0.377, 16.687], [6.693, 7.424, 16.21], [0.503, 4.063, 15.959], [9.906, 7.364, 14.1]]}, "run_times": ["melt and quench of 2 cells with the learned potential PET-MAD, 64 runs (158 atoms): 2,030 to 7,822 s each on 4 vCPUs (AMD EPYC, Intel Xeon).", "r²SCAN relaxation, 126 runs (158 atoms): 132 to 1,208 s each on 16 vCPUs (AMD EPYC, Intel Xeon).", "HSE06 single point, 4 runs (158 atoms): 403 to 913 s each on 16 vCPUs (AMD EPYC, Intel Xeon)."]}